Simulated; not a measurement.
{"film": "amorphous In₂O₃", "defect": "one added H", "method": "Plane-wave PAW DFT in VASP 6.6.1, with the potentials In_d, Ga_d_GW, Zn, O and H, at 450 eV, in a periodic amorphous cell of about 72 metal atoms, made self-consistent at the one k-point (¼, ¼, ¼). Each run begins with a rough one in PBEsol, which in a charged cell gives a BRMIX warning, as it starts from neutral atoms. Every run is a single point at a structure that r²SCAN relaxed in our DFT code, in a cell that a learned potential had quenched. A defect's structure is a minimum from a search about one site. It needn't be the lowest there, nor its charge the stable one. The cell has one defect for about 100 O, and a uniform background cancels any charge. Its O are matched to the perfect film's by the least movement, which also names any vacant site, and a distance from the defect is from the nearest of that site and its H. r²SCAN and LAK are meta-GGAs, and HSE06 is a screened hybrid. A shift is a core electron's binding energy, as XPS sees it, less its element's mean in the perfect cell. An initial-state shift has no hole, and is that of the depth of r²SCAN's 1s level, for the metals too. A shift with the hole comes from the cost in total energy of taking an electron from one atom's O 1s, In 3d, Ga 2p or Zn 2p shell and out of the cell, while the valence electrons relax, without spin, and the atoms and the other core electrons are held. That cost less the 1s level's depth is set against its mean over eight O, or two atoms of that metal, drawn at random from the perfect cell, and the difference is added to the initial-state shift. A defect's cell is aligned with the perfect one on the levels of the half of the atoms that lie furthest from the defect. The atoms described are any hydroxyl's O, the nearest metal to any H on metal and, where electrons are trapped, the nearby metal or pair of metals whose spheres gain most s electrons in r²SCAN. Beside an H, those must also match the metals that hold the electrons in our DFT code. If that leaves no O or no metal, the most changed one is added, which is that within 4 Å whose 1s level the defect moves most, up or down. In, Ga and Zn count as bonded to O within 2.65, 2.35 and 2.5 Å, and to H within 2.45, 2.2 and 2.25, and H to O within 1.3.", "film's_making": "The film is modelled by 7 cubic, periodic and stoichiometric cells of 180 atoms, with no surface and no hydrogen of their own. A learned potential cooled each from a melt, at 30 K/ps from 1,900 to 700 K, at no pressure. Most compositions were cooled more slowly, but those like this one then tend to crystallise. 5 more of this film's cells were dropped for beginning to crystallise. r²SCAN relaxed the cells to zero pressure, though a cube keeps a shear stress of about 1 GPa, and aged them: it put a vacancy (neutral, and +2) or a proton at each O, or a hydride beside each metal atom, relaxed, undid that and relaxed again, and kept any form that was over 0.04 eV lower with no O–O or metal–metal bond. A wider search can still find lower ones. A sputtered or ALD film isn't made so, and its structure may differ.", "known_errors": "An initial-state shift can have the wrong sign beside a defect: in our first 450 or so defects, r²SCAN's hole added 0.4 to 1.0 eV at a hydroxyl, and took 0.3 to 1.0 eV from a metal with trapped electrons, 0.2 ± 0.1 from a hydride's metal and 0.1 ± 0.2 from an O beside a vacancy. Beside a charged defect that was alone, with no free carriers, the shifts would be roughly 0.2 eV higher for each positive charge and lower for each negative one, which can be 100% of them, and that isn't added. The few drawn atoms leave the zero of the shifts with a hole unsure by about 0.04 eV, or 8% of a shift of 0.5 eV. In five defects' cells, a cutoff of 600 eV or four k-points moved r²SCAN's shifts by at most 0.01 eV, or 2% of their mean size. Between gases, such shifts were within about 5% of those of PySCF with all electrons, though each metal had only two or three gases. No larger cell was tried, and no second code has repeated a film.", "lab_check": "Against hydroxyls' measured O 1s shifts in eight crystalline hydroxides and oxyhydroxides, r²SCAN's were 14% (0.16 eV) off on average, mostly too small, which passes our bar of 25%. LAK's and HSE06's were 12% off. In amorphous InGaZnO₄, ZnGa₂O₄ and ZnAl₂O₄, seven separations of O 1s from a metal's line, less the same in that metal's own oxide, were 92% (0.23 eV) off in r²SCAN, which misses that bar, though the sources themselves scatter by 0.1 to 0.3 eV. The shifts of metal–metal bonds in GaSe and InSe had the right sign and were 33% too small, but are too few for a test. No shift at a vacancy or a hydride was checked.", "series": "XPS shifts: added H atoms in amorphous In₂O₃", "cell": {"name": "cell 5, site 174", "atoms_with_no_defect": "In72 O108", "side_Å": 13.43, "film's_density_g/cm³": 6.77}, "charge": "+1", "hydrogen_is": "a hydroxyl", "atoms_within_4_Å_of_the_defect_or_described_below,_by_their_numbers_in_this_cell,_xyz_in_Å": "H 180: 0.00 0.00 0.00; O 108: 0.74 -0.63 0.11; O 92: -1.41 1.29 -0.09; In 67: 0.41 2.45 -0.63; In 40: -0.05 -2.37 1.26; O 174: 1.58 1.92 1.10; In 17: -2.71 -0.58 -0.52; O 84: -1.46 -2.41 -0.28; In 60: 2.17 0.09 1.88; In 55: 2.50 -0.37 -1.35; O 175: 1.09 -1.06 -2.74; O 91: 1.78 1.53 -2.08; O 149: -1.84 -0.72 -2.45; In 9: -0.38 -2.32 -2.14; O 179: -1.13 -1.57 2.77; O 111: 1.79 -1.94 2.17; In 22: -1.78 2.64 1.70; O 133: 3.61 -0.19 0.37; O 171: -0.61 2.61 -2.53; In 5: -2.61 2.24 -1.92; In 11: 0.51 1.01 -3.80", "atoms": [{"line": "O 1s of atom 108", "is": "a hydroxyl's O", "neighbours_(and_how_many_O_each_metal_has)": "In at 2.23 Å (5 O), In at 2.31 Å (5 O), In at 2.38 Å (5 O); H at 0.980 Å", "from_the_defect_Å": 0.98, "in_the_perfect_film": "In at 2.13 Å (5 O), In at 2.14 Å (6 O), In at 2.26 Å (5 O)", "moved_from_there_Å": 0.11, "initial-state_shift_in_r²SCAN_eV": 0.83, "of_which_the_change_from_the_perfect_film_eV": 1.46, "shift_with_the_hole_eV": {"r²SCAN": 1.59, "LAK": 1.74, "HSE06": 1.59}}, {"line": "In 3d of atom 55", "is": "the most changed metal within 4 Å", "neighbours": "O at 2.06, 2.10, 2.16, 2.16 and 2.31 Å; nearest metal In at 3.13 Å", "from_the_defect_Å": 2.87, "in_the_perfect_film": "O at 2.09, 2.13, 2.14, 2.20, 2.21 and 2.54 Å; nearest metal In at 3.12 Å", "moved_from_there_Å": 0.15, "initial-state_shift_in_r²SCAN_eV": 0.23, "of_which_the_change_from_the_perfect_film_eV": 0.4, "shift_with_the_hole_eV": {"r²SCAN": 0.25, "LAK": 0.26, "HSE06": 0.27}}], "other_atoms_within_4_Å": {"columns": "the atom (and its neighbours), its distance from the defect in Å, its initial-state shift in r²SCAN, and the change in that from the perfect film, in eV", "rows": ["O 92 (In4) 1.92 0.33 0.16", "In 67 (6 O) 2.56 0.21 -0.04", "In 40 (5 O) 2.68 -0.15 0.29", "O 174 (In3) 2.72 -0.34 -0.10", "In 17 (6 O) 2.82 0.13 0.07", "O 84 (In4) 2.83 0.38 0.11", "In 60 (5 O) 2.87 0.19 0.33", "O 175 (In4) 3.13 0.27 0.14", "O 91 (In4) 3.14 0.35 0.14", "O 149 (In3) 3.14 -0.08 0.06", "In 9 (5 O) 3.18 0.28 0.09", "O 179 (In3) 3.38 -0.40 0.13", "O 111 (In3) 3.42 0.05 0.25", "In 22 (6 O, was 5 O) 3.61 -0.20 0.04", "O 133 (In3) 3.63 -0.13 0.28", "O 171 (In4) 3.69 0.36 0.11", "In 5 (5 O) 3.94 0.27 0.14", "In 11 (6 O) 3.96 0.23 0.05"]}, "initial-state_shifts_in_r²SCAN_of_the_cell's_107_O_other_than_a_hydroxyl's": {"mean_change_from_the_perfect_film_of_the_10_within_4_Å_eV": 0.13, "greatest_eV": {"here": 0.71, "at_the_same_sites_in_the_perfect_film": 0.71}, "number_over_+0.8_eV": {"here": 0, "at_the_same_sites_in_the_perfect_film": 0}}, "rough_addition_to_the_shifts_beside_the_defect_if_it_were_alone,_with_no_background_or_free_carriers,_as_a_point_charge_in_the_film's_calculated_static_permittivity_eV": 0.16, "mean_seconds_for_one_hole_on_16_vCPUs,_with_the_last_two_starting_from_r²SCAN's_orbitals": {"the start in PBEsol": 240, "r²SCAN": 382, "LAK": 553, "HSE06": 2230}, "run_times": ["r²SCAN ground state, with core levels and field gradients, in VASP, 2 runs (180 to 181 atoms): 623 to 911 s each on 16 vCPUs (AMD EPYC, Intel Xeon).", "single points with a core hole in r²SCAN, then LAK, then HSE06, in VASP, 2 runs (181 atoms): 3,290 to 3,523 s each on 16 vCPUs (AMD EPYC).", "LAK ground state, with core levels and field gradients, in VASP (181 atoms): 967 s on 16 vCPUs (AMD EPYC).", "HSE06 ground state, with core levels and field gradients, in VASP (181 atoms): 3,698 s on 16 vCPUs (Intel Xeon)."]}